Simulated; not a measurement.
{"formula": "Ba2Mg3AlSn4", "space_group": "P-4m2", "property": "plasma frequency and Fermi velocity", "method": {"name": "r²SCAN", "program": "The DFT code and BoltzTraP2 26.3.1", "known_error": "In our tests on 28 metals, its plasma frequencies missed the measured ones by 13% in the median and were mostly too high, most of all in the magnets Fe and FeSn, at 1.7 and 2.6 times the measured."}, "notes": ["BoltzTraP2 interpolated the bands from 3200 irreducible k-points. The sums over the Fermi surface are at 300 K, without spin–orbit coupling. The plasma frequency is Drude's, unscreened. All electrons are taken to have one mean free path λ, which isn't calculated. Correlations that make electrons heavier are left out."], "values": {"plasma_frequency_eV": 4.03, "rms_fermi_velocity_1e5_m_per_s": 9.65, "resistivity_times_mean_free_path_1e-16_ohm_m2": 34.3, "lowest_plasma_frequency_eV": 0.43, "highest_plasma_frequency_eV": 4.93, "resistivity_times_mean_free_path_along_best_axis_1e-16_ohm_m2": 23.1, "resistivity_times_mean_free_path_along_worst_axis_1e-16_ohm_m2": null}, "structure": {"cell": {"a": 4.942, "c": 11.765}, "sites": [["Ba", "2g", 0, 0.5, 0.253], ["Mg", "1a", 0, 0, 0], ["Mg", "2g", 0, 0.5, 0.6297], ["Al", "1b", 0.5, 0.5, 0], ["Sn", "1c", 0.5, 0.5, 0.5], ["Sn", "1d", 0, 0, 0.5], ["Sn", "2g", 0, 0.5, 0.8709]], "relaxed_in": "r²SCAN", "starting_structure": "a calculated one from the Alexandria database"}, "ground_state": {"method": "r²SCAN", "program": "dft", "energy_above_hull_meV_per_atom": 37, "magnetic_order": "none"}, "notes_on_the_results": {"notes": ["The plasma frequency is 4.93 eV in the ab plane and 0.43 along c, with a root mean square of 4.03. On their own k-mesh, these sums have 0.19 states per eV and atom at the Fermi level.", "The resistivity times λ is 23.1 × 10⁻¹⁶ Ω m² in the ab plane and 1400 along c, with a harmonic mean of 34.3. A product of over 999 isn't given as a value, since it is only rough, and the k-mesh's noise can make it far too low."]}, "run_times": {"this_property": ["r²SCAN single point with band energies (10 atoms, 192 k-points, bands at 40 k-points): 19 s on 4 vCPUs (AMD EPYC).", "r²SCAN single point with band energies, 11 runs (10 atoms, 192 k-points): from 16 s (bands at 192 k-points) to 78 s (bands at 1,600 k-points) on 16 vCPUs (AMD EPYC), summing to 6.5 min.", "BoltzTraP2, band interpolation and Boltzmann transport, 5 runs (10 atoms, 5 bands): from 5 s (40 irreducible k-points) to 12 s (1,176 irreducible k-points) on 4 vCPUs (AMD EPYC), summing to 33 s.", "BoltzTraP2, band interpolation and Boltzmann transport (10 atoms, 5 bands, 3,200 irreducible k-points): 43 s on 32 vCPUs (AMD EPYC).", "Together these used 2.2 vCPU-hours."]}}